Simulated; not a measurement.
{"formula": "Bi2MnRuO8", "space_group": "Cmmm", "property": "lattice thermal conductivity", "of": {"temperature_K": 600}, "method": {"name": "the phonons' Boltzmann equation with three-phonon, four-phonon and isotope scattering but none by electrons or spins, and wave-like tunnelling between branches, on forces from r²SCAN+U", "program": "The DFT code, phono3py 4.13 and FourPhonon 1.3, with our own scripts for the force constants", "known_error": "In our test on six metals, against the lattice's part in published calculations that have the electrons' scattering, three came within 15% and three were about 2 to 4 times too high, and four carbides and nitrides that we checked for their high values were 4 to 9 times too high."}, "notes": ["The crystal is taken as perfectly ordered, and any mixing of its elements on one kind of site, as in a solid solution, would usually lower the conductivity, and greatly if their masses differ widely.", "The conductivity is a mean over directions, for the perfect lattice as it is at 0 K, whether or not that survives to this temperature.", "The force constants were fitted to the forces in 58 randomly displaced supercells, without the long-range forces of Born charges, which need a gap.", "The forces are those of the antiferromagnetic state that was calculated, at 0 K. Heat that the spins carry is left out, and so is their scattering of phonons. That scattering would lower the lattice's part, above all where the spins are disordered.", "The strongest bonds set the cubic forces' share, which says little of a loosely held atom.", "The carriers' medians are weighted by the heat that each mode carries, and that of the free path needn't be the product of the other two. These medians follow whichever modes still carry the heat, so more scattering can raise them.", "Branches are counted from the lowest at each wavevector.", "The phonons' mesh has 686 wavevectors, and a listed mode's share of the heat is that of all its equivalent wavevectors together. The modes nearest Γ also stand for the longer waves that the mesh misses, so their shares, and those of the lowest frequencies, depend on the mesh.", "Tunnelling between branches is in the conductivity, and is left out of the shares of the heat and of the medians.", "The heat capacity and the diffusivity too are the vibrations' alone.", "The supercells' electrons are smeared by 0.2 eV, which weakens any anomaly that comes from the Fermi surface.", "Wavevectors q are in the reciprocal axes of the conventional cell.", "The vibrations are calculated without spin–orbit coupling, which can shift them with such heavy atoms.", "The remaining notes are on the crystal's structure and ground state.", "The magnetic orders were compared without spin–orbit coupling, which is strong on Ru, and can change which is lowest.", "r²SCAN+U can choose the wrong magnetic order, or give one to a crystal that really has none."], "caution": "Some of these results are doubtful; see the notes after them.", "structure": {"cell": {"a": 6.654, "b": 6.71, "c": 6.709}, "sites": [["Bi", "4k", 0, 0, 0.2491], ["Mn", "2b", 0.5, 0, 0], ["Ru", "2c", 0.5, 0, 0.5], ["O", "4g", 0.2081, 0, 0], ["O", "4h", 0.2103, 0, 0.5], ["O", "8n", 0, 0.3193, 0.2618]], "relaxed_in": "r²SCAN+U (U = 1.7 eV on Mn)", "starting_structure": "a calculated one from the Alexandria database"}, "values": {"conductivity_W_per_m_K": 3.9, "conductivity_by_axis_W_per_m_K": {"a": 4.3, "b": 3.1, "c": 4.4}, "isotopically_pure_conductivity_W_per_m_K": 4.0, "conductivity_in_100_nm_grains_W_per_m_K": 3.2, "conductivity_by_axis_within_one_100_nm_grain_W_per_m_K": {"a": 3.3, "b": 2.7, "c": 3.6}, "frequency_below_which_heat_is_carried_in_100_nm_grains_cm-1": {"50%": 81, "90%": 235}, "percent_of_heat_by_the_lowest_three_branches_in_100_nm_grains": 56, "lattice_thermal_diffusivity_mm2_per_s": 1.3, "isochoric_heat_capacity_MJ_per_m3_K": 3.14, "heat_carriers": {"median_free_path_nm": 12, "median_speed_km_per_s": 3.0, "median_lifetime_ps": 3.9, "percent_of_heat_capacity_that_carries_half_the_heat": 1.1}, "frequency_below_which_heat_is_carried_cm-1": {"50%": 66, "90%": 193}, "percent_of_heat_by_frequency_cm-1": {"0 to 50": 36, "50 to 100": 34, "100 to 150": 13, "150 to 200": 7, "200 to 250": 2, "250 to 300": 2, "over 300": 5}, "percent_of_heat_by_branch": {"1": 24, "2": 21, "3": 19, "4": 7, "5": 8, "6": 2, "7 to 36": 18}, "modes_that_carry_the_most_heat": [{"branch": 2, "at": "q = (0, 0, 1/7)", "equivalent_wavevectors": 2, "frequency_cm-1": 25, "speed_km_per_s": 3.4, "lifetime_ps": 60, "percent_of_heat": 3.0}, {"branch": 2, "at": "q = (1/7, 0, 0)", "equivalent_wavevectors": 2, "frequency_cm-1": 26, "speed_km_per_s": 3.5, "lifetime_ps": 53, "percent_of_heat": 2.9}, {"branch": 1, "at": "q = (1/7, 0, 0)", "equivalent_wavevectors": 2, "frequency_cm-1": 14, "speed_km_per_s": 2.0, "lifetime_ps": 140, "percent_of_heat": 2.6}, {"branch": 1, "at": "q = (0, 1/7, 1/7)", "equivalent_wavevectors": 4, "frequency_cm-1": 28, "speed_km_per_s": 3.1, "lifetime_ps": 34, "percent_of_heat": 2.4}, {"branch": 3, "at": "q = (1/7, 1/7, 0)", "equivalent_wavevectors": 4, "frequency_cm-1": 49, "speed_km_per_s": 5.3, "lifetime_ps": 11, "percent_of_heat": 2.2}, {"branch": 1, "at": "q = (1/7, 1/7, 1/7)", "equivalent_wavevectors": 8, "frequency_cm-1": 34, "speed_km_per_s": 2.8, "lifetime_ps": 21, "percent_of_heat": 2.1}, {"branch": 3, "at": "q = (0, 0, 1/7)", "equivalent_wavevectors": 2, "frequency_cm-1": 45, "speed_km_per_s": 6.2, "lifetime_ps": 11, "percent_of_heat": 1.8}, {"branch": 3, "at": "q = (1/7, 0, 0)", "equivalent_wavevectors": 2, "frequency_cm-1": 46, "speed_km_per_s": 6.2, "lifetime_ps": 11, "percent_of_heat": 1.8}], "heat_capacity_weighted_anharmonic_linewidth_percent_of_frequency": 5.8, "cubic_forces_at_classical_thermal_displacements_percent_of_harmonic": 23, "four_phonon_percent_of_heat_carrying_phonons_scattering": 10, "tunnelling_percent_of_conductivity": 14}, "ground_state": {"method": "r²SCAN+U", "program": "dft", "energy_above_hull_meV_per_atom": 141, "magnetic_order": "antiferromagnetic", "kind_of_order_is_decided_in_this_method": false}, "notes_on_the_results": {"notes": ["In r²SCAN+U the crystal has no gap, or one of under 0.1 eV. Heat that electrons carry, which is most of a good metal's, is left out, and so is their scattering of phonons. In our test, InAs, InSb and black phosphorus, whose calculated gaps are under 0.1 eV, came within 13% of their measured conductivities. Cu, TiC and θ-TaN came within 15% of the lattice's part in published calculations that have that scattering, but W was 4 times as high. Al was about 2 to 3.5 times as high as published even without it. TiN, HfN, TaC and NbC, which were checked for their high values, were 4 to 9 times as high as published lattice parts.", "The conductivity would be 10% higher without four-phonon scattering, and unchanged in the relaxation-time approximation.", "Our own correction for the longest sound waves, which phono3py's mesh samples poorly, gives 11% of the conductivity.", "The grains' walls are taken to scatter every phonon. The conductivity in grains includes 0.54 W/(m K) of tunnelling, which was calculated again with the walls' scattering added to the modes' widths. The values by axis within one grain include tunnelling.", "Tunnelling isn't calculated again for the mean values without four-phonon scattering and with one isotope of each element, but is held at 0.53 W/(m K).", "By the fitted force constants, the lowest optical mode at Γ is 65 cm⁻¹, moving the atoms mostly along a, with 94% of its kinetic energy on Bi; and the lowest mode of the waves that double the cell, at q = (0, 0, 1/2), is 27 cm⁻¹, moving the atoms mostly along b, with 61% of its kinetic energy on Bi, 27% on Ru and 12% on O. Under 40 cm⁻¹ the fit can be off by tens of cm⁻¹, and can hide a weak instability. A mode can be low because its atoms are heavy, so these shares needn't show which atom is held most loosely.", "At 600 K its phonons are strongly damped. Heat then also shifts their frequencies, which is left out, and can change the value by a third or more.", "A separate calculation of its harmonic spectrum, by frozen waves, found no imaginary mode at its own wavevectors.", "The remaining notes are on the crystal's structure and ground state.", "The crystal comes out as a metal with its U, which suits insulators: a U favours moments, and an order of charges or orbitals that would open a gap can be missed."]}, "run_times": {"this_property": ["Drawing of randomly displaced supercells: 2 s on 4 vCPUs (AMD EPYC).", "r²SCAN+U single point, 62 runs (spin-polarised): from 86 s (96 atoms, 18 k-points) to 15 min (120 atoms, 36 k-points) on 16 vCPUs, summing to 4.1 h.", "phono3py and FourPhonon, phonon Boltzmann transport with three-phonon scattering and randomly sampled four-phonon processes, after a fit of force constants to given forces (12 atoms, 686 three-phonon q-points): 3.5 min on 16 vCPUs (Intel Xeon).", "Together these used 66 vCPU-hours."]}}